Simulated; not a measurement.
{"property": "migration barrier of a dopant or an impurity", "host": "La2O3", "host_structure": "hexagonal", "guest": "C", "defect": "interstitial C", "charge": 4, "unpaired_electrons": 0, "choice_of_charge": "A rough first look in r²SCAN tried the charges +4, +2, 0 and −2. This one was taken as the lowest of those over part of the gap. It needn't be the stable one at a given Fermi level.", "definition": "The highest point of the lowest path that was found on which the guest can travel without end in at least one direction, counted from the defect's lowest form (a form is a relaxed local minimum), at a fixed charge and spin. As for diffusion in equilibrium, the path needn't pass through that form, though a guest that starts there has to get out of it first. The guest may take a host atom's site while that atom stays beside it (within 3.3 Å for the lowest form, unless the path has a lower one, and about 4.7 Å on the way, or 0.3 Å more in the larger cell). It leaves out the energy to form the defect, and any trapping at others.", "method": "Plane-wave PAW DFT in our DFT code, on the host's r²SCAN lattice, with the supercell fixed and all atoms free. Forms were relaxed from many starts and joined by climbing-image elastic bands, in r²SCAN at 420 eV, in 90 sites with one mean-value k-point. The search then went on from its low forms and hops in 240 sites with the Γ point. In all it took 118 relaxations and 108 bands in r²SCAN. r²SCAN's barrier is from single points on the deciding structures, at 520 eV with one mean-value k-point. HSE06's adds to each of those the change from r²SCAN to HSE06 in the 240-site cell, where both relaxed the forms and the bands. That change is first tried in 90 sites, but this defect distorts too much of so small a cell. HSE06 had no search of its own. The barrier has no spin polarisation. Single points at 420 eV, with the searches' k-points, then tested the lowest form and the highest saddle against r²SCAN's triplet and, if that lay under 2.5 eV above, against a start with opposite spins. Warnings about magnetism can come from those. A charged cell has a uniform background, and no correction, which would nearly cancel in a barrier. There is no zero-point, thermal, spin–orbit or added dispersion term.", "known_errors": "Against measured barriers of interstitials, r²SCAN missed 13 in covalent semiconductors, mostly silicon, by 0.11 eV on average (at worst 0.75 too low); 5 of H, Li and He in TiO₂, SnO₂ and In₂O₃ by 0.42 eV on average (at worst 1.15 too low); and 10 loosely measured ones, most in nitrides, by 0.43 eV on average (at worst 1.15 too low). HSE06 did about as well. None was of a halogen or in HfO₂, ZrO₂ or Al₂O₃, and a measured barrier can include trapping or be along a harder direction. The search can miss a lower form or path. A second one, with other random starts and twice the effort, moved 3 of 97 barriers by over 0.1 eV. VASP, on the same structures, came within 0.02 eV of 18 r²SCAN barriers of closed-shell defects in hosts with a gap, on average, and 0.11 at worst.", "migration_barrier_eV": {"r2SCAN": 1.44, "HSE06": 1.46}, "r2SCAN_barrier_is_for_travel": "within the (0 0 1) plane", "directions": {"about": "These are r²SCAN's as relaxed, and those by extent count from form A. Directions and planes are in the conventional cell, and stand for their equivalents, which together may span more dimensions than one path does. All but the lowest had a lighter search, and so are upper bounds.", "r2SCAN_barriers_by_extent_of_travel_eV": {"within the (0 0 1) plane": 1.44, "in all three dimensions": 2.69}}, "path": {"about": "Structures and energies here are r²SCAN's as relaxed, before the final single points, and energies count from form A. A letter stands for all of a form's copies by symmetry, and a hop may be taken either way. Up to five of the lowest forms are listed, with those on the path. Other atoms than those named may lie well off their sites.", "forms": {"A": {"r2SCAN_energy_eV": 0.0, "is": "C between the sites. Nearest to the guest are 3 O at 1.28 to 1.29 Å."}, "B": {"r2SCAN_energy_eV": 0.6, "is": "C 0.9 Å from a site of O. Nearest to the guest are 3 O at 1.27 to 1.29 Å."}, "C": {"r2SCAN_energy_eV": 0.94, "is": "C 0.7 Å from a site of O. Nearest to the guest are 3 O at 1.26 to 1.29 Å."}, "D": {"r2SCAN_energy_eV": 0.96, "is": "C 0.9 Å from a site of O. Nearest to the guest are 4 O at 1.37 to 1.43 Å."}, "E": {"r2SCAN_energy_eV": 1.0, "is": "C between the sites. Nearest to the guest are 3 O at 1.28 to 1.30 Å."}, "F": {"r2SCAN_energy_eV": 1.03, "is": "C between the sites. Nearest to the guest are 4 O at 1.39 to 1.41 Å."}}, "hops": [{"hop": 1, "between": ["F", "A"], "largest_moves": "O by 1.3 Å and C by 0.8 Å", "r2SCAN_energies_along_it_eV": [1.03, 1.44, 1.01, 0.44, 0.16, 0.05, 0.0], "is_the_highest": true}, {"hop": 2, "between": ["A", "A"], "largest_moves": "C by 1.3 Å", "r2SCAN_energies_along_it_eV": [0.0, 0.11, 0.85, 1.01, 1.13, 0.54, 0.09, 0.0]}], "a_sequence_of_hops_that_repeats": [1, 1, 2], "at_the_highest_saddle": "Nearest to the guest are 3 O at 1.32 to 1.34 Å and 1 O at 1.86 Å."}, "r2SCAN_as_relaxed_by_sites_in_the_supercell_eV": {"90": 1.48, "240": 1.44, "90, for the larger cell's form and saddle": 1.46}, "structures": {"about": "The cells are the host's r²SCAN ones. The atoms are those within 4.5 Å of the guest, in Å from it, as r²SCAN relaxed them. The saddle needn't lie beside the lowest form.", "space_group": "P-3m1 (164)", "conventional_cell_ang": [[3.936, 0.0, 0.0], [-1.968, 3.408, 0.0], [0.0, 0.0, 6.124]], "supercell_ang": [[15.743, 0.0, 0.0], [-7.872, 13.634, 0.0], [0.0, 0.0, 18.372]], "lowest_form": ["C 0.00 0.00 0.00", "O -0.48 -0.28 1.15", "O 0.78 -0.85 -0.57", "O -0.34 1.10 -0.57", "La -0.85 -0.49 -2.51", "La -0.66 2.14 1.90", "La 1.53 -1.64 1.90", "O -2.43 -1.40 -1.01", "O 1.22 3.04 0.82", "O 3.24 -0.46 0.81", "La -2.67 -1.54 1.50", "O 1.45 0.83 3.05", "O 1.31 0.75 -3.18", "La 1.37 3.04 -1.64", "La 3.32 -0.34 -1.64", "O 3.27 1.89 -0.92", "O -2.47 3.01 0.75", "O 1.38 -3.65 0.75", "O -2.62 0.79 2.97", "O -0.62 -2.67 2.97", "La 3.26 1.88 1.51", "O -2.66 0.87 -3.12", "O -0.58 -2.74 -3.12", "La -2.68 3.07 -1.66", "La 1.32 -3.86 -1.66"], "highest_saddle": ["C 0.00 0.00 0.00", "O 0.90 0.79 0.55", "O -0.65 0.60 -1.00", "O -0.75 -0.73 0.83", "O 0.90 -1.46 -0.73", "La -0.92 1.22 2.28", "La -0.89 -1.44 -2.23", "La 1.28 -2.25 1.63", "La 1.34 2.15 -1.79", "O -2.55 2.16 0.94", "O 1.28 -0.13 3.24", "O 1.37 0.03 -3.26", "O 3.25 1.13 -0.88", "O 3.26 -1.25 0.87", "O -2.62 -2.35 -0.99", "La 3.21 -1.15 -1.57", "La -2.68 2.17 -1.54", "La 3.30 1.00 1.57", "La -2.69 -2.33 1.49", "O -2.74 -0.08 3.04", "O -2.75 -0.04 -3.07", "O -0.68 3.16 -2.99", "O -0.71 -3.26 2.94", "O 1.25 4.24 -0.72"]}, "warnings_in_any_run_including_those_set_aside": {"cutoff_below_recommended": "The cutoff of 420 eV is below the recommended 500 eV.", "lost_moment": "An atom or the cell lost its initial magnetic moment.", "changed_spin": "The magnetic moment of an atom or the cell changed by 0.1 Bohr magnetons between two SCF runs.", "neb_end_point": "The last end point has a residual force of 0.155 eV/Å, so the barrier from this end point is underestimated."}, "run_times": ["a first look at one charge, with several r²SCAN relaxations side by side, in our DFT code (91 atoms): 558 s on 16 vCPUs (AMD EPYC).", "a stretch of the search, which is many r²SCAN relaxations and elastic bands, in our DFT code, 5 runs (91 to 241 atoms): 432 to 6,587 s each on 16 vCPUs (AMD EPYC).", "r²SCAN single point, in our DFT code, 2 runs (91 atoms): 36 to 40 s each on 16 vCPUs (AMD EPYC).", "r²SCAN single point, at the higher cutoff and on the finer mesh, in our DFT code, 2 runs (241 atoms): 158 to 171 s each on 16 vCPUs (AMD EPYC).", "relaxations in r²SCAN and then in HSE06, in our DFT code (91 atoms): 147 s on 16 vCPUs (AMD EPYC).", "elastic bands in r²SCAN and then in HSE06, with their ends' relaxations, in our DFT code (91 atoms): 594 s on 16 vCPUs (AMD EPYC).", "HSE06 single point, in our DFT code (91 atoms): 90 s on 16 vCPUs (AMD EPYC).", "r²SCAN single points that test a closed shell against spin-polarised states, in our DFT code, 3 runs (91 to 241 atoms): 95 to 417 s each on 16 vCPUs (AMD EPYC).", "relaxations in r²SCAN and then in HSE06, in the larger supercell, in our DFT code (241 atoms): 333 s on 16 vCPUs (Intel Xeon).", "elastic bands in r²SCAN and then in HSE06, with their ends' relaxations, in the larger supercell, in our DFT code (241 atoms): 2,820 s on 16 vCPUs (Intel Xeon).", "HSE06 single point, in the larger supercell, in our DFT code (241 atoms): 1,356 s on 16 vCPUs (Intel Xeon)."]}